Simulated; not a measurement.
{"formula": "In2TeSe", "space_group": "P-6m2", "property": "lattice thermal conductivity", "of": {"temperature_K": 600}, "method": {"name": "the phonons' Boltzmann equation with three-phonon, four-phonon and isotope scattering, and wave-like tunnelling between branches, on forces from r²SCAN+rVV10", "program": "The DFT code, phono3py 4.13 and FourPhonon 1.3, with our own scripts for the force constants", "known_error": "In our test of r²SCAN+rVV10 near 300 K on 14 crystals of layers or chains, and none of molecules, it was typically a factor of 1.4 from the measured value, and mostly too high."}, "notes": ["Te and Se are ordered here on sites with like surroundings, over which a real sample may mix them at random. The conductivity is the ordered model's. Scattering by disorder is left out, so the disordered alloy's may be several times lower, above all where it mixes unlike masses.", "The conductivity is a mean over directions, for the perfect lattice as it is at 0 K, whether or not that survives to this temperature.", "The force constants were fitted to the forces in 108 randomly displaced supercells, with Born charges found by perturbation theory with r²SCAN.", "Across weak bonds the value is the least sure: in three layered crystals, other random supercells moved it by 11 to 24%, and the ratio of the best direction to the worst by up to 37%.", "The strongest bonds set the cubic forces' share, which says little of a loosely held atom.", "The carriers' medians are weighted by the heat that each mode carries, and that of the free path needn't be the product of the other two. These medians follow whichever modes still carry the heat, so more scattering can raise them.", "The carriers' speed along a direction is only its part that way, and the figures that name no direction are of the mean.", "Branches are counted from the lowest at each wavevector.", "The phonons' mesh has 1,445 wavevectors, and a listed mode's share of the heat is that of all its equivalent wavevectors together. The modes nearest Γ also stand for the longer waves that the mesh misses, so their shares, and those of the lowest frequencies, depend on the mesh. The four-phonon rates are sampled at random, so the lifetime and share of a mode that is scattered mostly that way can be far off.", "Tunnelling between branches is in the conductivity, and is left out of the shares of the heat and of the medians. Tunnelling isn't calculated again for any figure in grains, with one isotope or without four-phonon scattering.", "The grains' walls are taken to scatter every phonon.", "Wavevectors q are in the reciprocal axes of the conventional cell.", "The values leave out spin–orbit coupling.", "The remaining notes are on the crystal's structure and ground state.", "The ground state's two gaps alone don't show whether spin–orbit coupling has inverted the bands."], "caution": "The crystal's structure or ground state is in some doubt; see the notes after the results.", "structure": {"cell": {"a": 4.17, "c": 17.248}, "sites": [["In", "2g", 0, 0, 0.0803], ["In", "2h", "1/3", "2/3", 0.419], ["Te", "2i", "2/3", "1/3", 0.1647], ["Se", "2g", 0, 0, 0.3504]], "relaxed_in": "r²SCAN+rVV10", "starting_structure": "a calculated one, made by putting other elements into a structure from the Materials Project or the Crystallography Open Database and relaxing it with the learned potential PET-OMat"}, "values": {"conductivity_W_per_m_K": 2.3, "conductivity_by_axis_W_per_m_K": {"a": 3.3, "b": 3.3, "c": 0.35}, "isotopically_pure_conductivity_W_per_m_K": 2.3, "conductivity_in_100_nm_grains_W_per_m_K": 1.6, "lattice_thermal_diffusivity_mm2_per_s": 1.8, "isochoric_heat_capacity_MJ_per_m3_K": 1.27, "heat_carriers": {"median_free_path_nm": 28, "median_speed_km_per_s": 1.5, "median_lifetime_ps": 17, "percent_of_heat_capacity_that_carries_half_the_heat": 2.4}, "heat_carriers_along_the_best_direction": {"median_speed_km_per_s": 1.2, "median_lifetime_ps": 16, "percent_of_heat_capacity_that_carries_half_the_heat": 1.7}, "heat_carriers_along_the_worst_direction": {"median_speed_km_per_s": 1.0, "median_lifetime_ps": 36, "percent_of_heat_capacity_that_carries_half_the_heat": 0.15}, "frequency_below_which_heat_is_carried_cm-1": {"50%": 36, "90%": 67}, "percent_of_heat_by_frequency_cm-1": {"0 to 10": 4, "10 to 20": 22, "20 to 30": 13, "30 to 40": 23, "40 to 50": 14, "50 to 60": 9, "60 to 70": 8, "70 to 80": 4, "over 80": 4}, "percent_of_heat_by_branch": {"1": 10, "2": 18, "3": 18, "4": 10, "5": 13, "6": 8, "7 to 24": 23}, "modes_that_carry_the_most_heat": [{"branch": 3, "at": "q = (1/17, 0, 0)", "equivalent_wavevectors": 6, "frequency_cm-1": 18, "speed_km_per_s": 3.2, "lifetime_ps": 80, "percent_of_heat": 5.0}, {"branch": 3, "at": "q = (1/17, 0, 1/5)", "equivalent_wavevectors": 12, "frequency_cm-1": 19, "speed_km_per_s": 3.1, "lifetime_ps": 48, "percent_of_heat": 4.4}, {"branch": 2, "at": "q = (1/17, 0, 0)", "equivalent_wavevectors": 6, "frequency_cm-1": 10, "speed_km_per_s": 1.8, "lifetime_ps": 200, "percent_of_heat": 3.8}, {"branch": 2, "at": "q = (1/17, 0, 1/5)", "equivalent_wavevectors": 12, "frequency_cm-1": 11, "speed_km_per_s": 1.7, "lifetime_ps": 73, "percent_of_heat": 2.2}, {"branch": 5, "at": "q = (1/17, 1/17, 1/5)", "equivalent_wavevectors": 12, "frequency_cm-1": 30, "speed_km_per_s": 2.6, "lifetime_ps": 32, "percent_of_heat": 1.7}, {"branch": 5, "at": "q = (2/17, 0, 1/5)", "equivalent_wavevectors": 12, "frequency_cm-1": 35, "speed_km_per_s": 2.7, "lifetime_ps": 26, "percent_of_heat": 1.4}, {"branch": 1, "at": "q = (1/17, 0, 1/5)", "equivalent_wavevectors": 12, "frequency_cm-1": 10, "speed_km_per_s": 1.5, "lifetime_ps": 57, "percent_of_heat": 1.2}, {"branch": 2, "at": "q = (1/17, 1/17, 1/5)", "equivalent_wavevectors": 12, "frequency_cm-1": 20, "speed_km_per_s": 1.9, "lifetime_ps": 39, "percent_of_heat": 1.1}], "heat_capacity_weighted_anharmonic_linewidth_percent_of_frequency": 2.7, "that_linewidth_without_four_phonon_scattering_percent": 1.5, "cubic_forces_at_classical_thermal_displacements_percent_of_harmonic": 27, "four_phonon_percent_of_heat_carrying_phonons_scattering": 25, "tunnelling_percent_of_conductivity": 2}, "ground_state": {"method": "r²SCAN+rVV10", "program": "dft", "energy_above_hull_meV_per_atom": 19, "magnetic_order": "none"}, "notes_on_the_results": {"notes": ["The conductivity would be 45% higher without four-phonon scattering, and 8% lower in the relaxation-time approximation.", "Our own correction for the longest sound waves, which phono3py's mesh samples poorly, gives 8% of the conductivity.", "A separate calculation of its harmonic spectrum, by frozen waves, found no imaginary mode at its own wavevectors.", "The remaining notes are on the crystal's structure and ground state.", "In r²SCAN+rVV10, a gap as narrow as this crystal's is often half the real one, or less."]}, "run_times": {"this_property": ["Drawing of randomly displaced supercells: 1 s on 4 vCPUs (Intel Xeon).", "r²SCAN+rVV10 single point, 86 runs: from 27 s (32 atoms, 6 k-points) to 2.2 min (40 atoms, 24 k-points) on 16 vCPUs, summing to 76 min.", "r²SCAN+rVV10 single point, 26 runs: from 72 s (24 atoms, 8 k-points) to 2.0 min (32 atoms, 4 k-points) on 4 vCPUs, summing to 40 min.", "r²SCAN DFPT permittivity and Born charges with their ground state (8 atoms, 243 k-points, 1,536-point k-mesh for the field's response in a reduced basis): 8.1 min on 16 vCPUs (AMD EPYC).", "phono3py and FourPhonon, phonon Boltzmann transport with three-phonon scattering and randomly sampled four-phonon processes, after a fit of force constants to given forces (8 atoms, 1,445 three-phonon q-points): 4.7 min on 16 vCPUs (Intel Xeon).", "Together these used 26 vCPU-hours."]}}